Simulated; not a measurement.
{"material": "amorphous SiO₂/largely crystalline HfO₂ with an oxide layer of 75% Al and 25% Te", "family": "dipole layers between amorphous silica and largely crystalline hafnia", "design": {"dopant": "Al", "codopant": "Te", "share": 25}, "added_cations_1e14_per_cm2": {"Al": 5.44, "Te": 1.81}, "method": "Learned potentials made this structure. NEP89 quenched the two films, and PET-MAD relaxed them, and then, with every mass set to 25 u, melted the middle of the stack at 5000 K, held it at 3200 K for 4.5 ps, cooled it to 1400 K in 9 ps and then to 100 K, and relaxed it. r²SCAN at 500 eV (PAW, Γ point, dipole correction) then relaxed it for up to 12 steps, towards 0.12 eV/Å. Atoms tagged 0 stayed where the potentials put them, and those tagged 2 moved as one body. The undoped stacks' and crystalline oxides' values were calculated beforehand in the DFT code, with the same PAW files. A threshold shift is the vacuum step of a blank, which is the same stack with a layer of HfO₂, less this stack's.", "check_against_measurements": "This method missed its check: for six elements, differences between mean shifts were 0.32 V off, where 0.25 was allowed and predicting no change gives 0.44. That supports a large change's direction, and not its size. The other quantities are unchecked. Measured with Al alone, in other stacks: +40 mV for each 10¹⁴/cm² (Suarez-Segovia et al., IEEE Electron Device Letters), and +0.12 V for 0.56 nm of its oxide (Zheng et al., IEEE Transactions on Electron Devices, 2022). No measured shift was compared for Te.", "limits": "There is no silicon channel, gate metal or fixed charge, and the layer was put at the interface by hand. The potentials have no explicit long-range electrostatics. PET-MAD's energies favour large dipoles more than r²SCAN's do, so it probably exaggerates differences between layers. The slab's free faces can set its gap. The melt's height is fixed by an assumed volume for each oxide, which the added thickness mostly repeats.", "note": "This is one small glass. Its step scatters from glass to glass by 0.6 to 1.2 V, depending on the layer, so only the mean of many is a prediction. A state's shares are as the DFT code divides it among the atoms, and another division would give other shares.", "zero_of_the_shifts": "The blank only adds HfO₂ to HfO₂, which should shift nothing, yet its vacuum step lies 0.26 ± 0.05 V from that of the stack with no layer, for an unknown cause. So the zero of these shifts is unsure by about that much, and those from the blank were mostly more negative than the measured ones. This layer's mean shift is negative from the blank and positive from the stack with no layer, so the calculation doesn't show which way it moves a threshold.", "threshold_shift_of_all_cells_V": {"mean": -0.056, "standard_error": 0.079, "cells": 127, "mean_from_the_stack_with_no_layer": 0.21}, "r2SCAN": {"vacuum_step_hafnia_less_silica_eV": -2.837, "slab_gap_eV": 2.971, "highest_filled_state_shares": {"O": 0.95, "Si": 0.04, "Hf": 0.0, "Al": 0.01, "Te": 0.0}, "lowest_empty_state_shares": {"O": 0.43, "Si": 0.02, "Hf": 0.07, "Al": 0.0, "Te": 0.47}, "threshold_shift_V": 1.541, "largest_force_left_eV_per_angstrom": 0.099, "dopants": {"Al": {"effective_coordination_number": 4.27, "oxygen_bond_angstrom": 1.797, "share_of_its_oxygens_on_Si": 0.4, "share_of_its_oxygens_on_Hf": 0.6}, "Te": {"effective_coordination_number": 2.93, "oxygen_bond_angstrom": 1.884, "share_of_its_oxygens_on_Si": 0.33, "share_of_its_oxygens_on_Hf": 0.5}}, "Si_O_Si_bridges": 40, "oxygens_on_one_Si": 16, "O_O_bonds": 0}, "structure_from_the_learned_potentials": {"cell_angstrom": [10.5, 10.5, 29.0], "elements": "O O Si O O O O Si O O O Si O O O Si O Si Si O O O O O O O Si O Si Si O O O Si O O Si O Si O Si O O O O Si O O Si O Si O O O O Si O O Si O O Si Si O O Si Si O Si Si O O O O Hf O O O O O O O O O Hf Hf O Hf Hf O O Hf O Hf O O O Hf O Hf Hf O O O O O O Hf Hf O O O Hf Hf O O Hf O Hf O O Hf O O O Hf O O O O Hf Hf O Hf O O O Hf O O O O Hf Hf Al O O Al Te O O O Al Al Al O O O O O O O Al Te O", "tags": "100010011000011001001011001001101010111110011001111100111000010011110011221211122212221211122112112121212221221112121211222212211112221121112121111111111111111111111", "positions_angstrom": [[6.378, 9.099, 9.993], [10.329, 9.98, 5.561], [3.38, 1.358, 6.264], [6.757, 5.049, 8.458], [0.649, 9.218, 10.084], [6.169, 8.656, 5.761], [4.841, 9.188, 7.943], [3.617, 9.368, 12.135], [3.962, 5.745, 12.766], [3.032, 5.545, 5.336], [8.821, 7.913, 5.637], [7.364, 7.682, 6.304], [7.902, 3.769, 6.489], [8.311, 7.506, 10.421], [3.086, 1.881, 10.333], [0.332, 0.782, 6.379], [10.494, 8.426, 7.669], [4.24, 2.078, 9.226], [10.331, 9.633, 8.758], [9.469, 2.91, 8.485], [9.107, 4.376, 10.6], [4.723, 3.605, 9.085], [4.523, 6.001, 9.96], [5.389, 0.944, 9.445], [10.488, 4.592, 6.781], [1.016, 7.548, 5.37], [10.197, 3.589, 9.764], [3.54, 8.05, 5.998], [9.413, 3.357, 6.924], [4.761, 5.556, 14.092], [2.48, 4.295, 11.17], [0.295, 0.471, 7.983], [5.567, 4.088, 14.305], [10.304, 8.426, 6.039], [4.72, 8.37, 12.657], [1.853, 0.997, 5.944], [1.053, 8.236, 11.334], [8.348, 5.953, 12.492], [3.725, 1.743, 13.213], [2.873, 4.48, 19.973], [2.064, 2.796, 11.181], [9.912, 2.078, 6.057], [6.963, 6.157, 6.001], [6.5, 4.629, 10.977], [0.766, 4.68, 9.217], [3.625, 4.202, 6.102], [1.872, 6.428, 7.501], [2.026, 9.108, 12.328], [7.722, 8.539, 9.329], [3.881, 9.649, 10.548], [5.608, 4.877, 9.629], [10.171, 7.916, 12.203], [3.558, 1.579, 7.871], [3.666, 2.724, 5.412], [5.067, 2.23, 12.507], [5.068, 9.841, 9.442], [3.785, 0.094, 13.302], [4.324, 0.111, 5.797], [2.386, 6.914, 6.018], [5.187, 4.408, 6.469], [7.48, 7.823, 7.904], [8.59, 7.497, 12.021], [4.714, 9.126, 6.342], [2.556, 3.998, 7.325], [7.629, 8.381, 12.98], [7.957, 4.59, 11.685], [1.141, 9.737, 16.236], [2.242, 2.168, 12.708], [6.7, 4.818, 6.846], [1.29, 4.928, 7.737], [1.922, 6.976, 10.926], [8.759, 9.77, 9.131], [6.45, 5.754, 23.6], [1.2, 8.508, 21.839], [1.806, 5.102, 16.267], [1.192, 5.781, 21.648], [2.072, 6.686, 17.508], [7.538, 10.088, 17.673], [1.113, 0.807, 15.74], [4.704, 8.51, 21.828], [4.702, 0.535, 21.643], [6.45, 0.504, 23.595], [10.2, 6.996, 19.367], [2.948, 5.756, 23.594], [9.953, 9.628, 22.137], [8.198, 1.791, 23.232], [2.956, 9.708, 19.945], [8.199, 7.04, 23.23], [1.141, 0.361, 19.558], [5.057, 4.877, 18.01], [8.175, 4.76, 18.156], [4.7, 1.793, 23.226], [4.699, 3.259, 21.837], [4.554, 0.609, 19.46], [7.736, 2.217, 18.685], [9.95, 8.193, 23.664], [5.767, 9.388, 15.142], [8.243, 0.402, 19.491], [6.448, 8.196, 23.651], [5.071, 6.241, 19.435], [4.7, 7.045, 23.221], [10.296, 9.023, 15.682], [6.448, 2.945, 23.661], [6.37, 10.205, 19.978], [1.196, 3.256, 21.836], [9.947, 5.751, 23.6], [8.206, 8.505, 21.839], [3.107, 8.406, 18.128], [9.945, 4.375, 22.13], [9.946, 2.943, 23.657], [6.508, 4.744, 20.059], [9.946, 4.466, 20.052], [8.484, 6.097, 19.611], [2.946, 4.376, 22.13], [1.238, 9.663, 17.871], [2.953, 8.195, 23.651], [4.253, 10.469, 15.594], [9.953, 0.503, 23.608], [9.636, 3.395, 18.326], [3.652, 5.215, 15.335], [2.947, 2.944, 23.657], [2.953, 9.628, 22.126], [8.205, 0.529, 21.652], [4.701, 5.78, 21.644], [7.131, 1.593, 14.567], [1.198, 1.792, 23.228], [2.954, 0.504, 23.593], [3.771, 1.988, 14.836], [4.113, 10.159, 17.717], [2.983, 3.534, 17.171], [4.719, 3.442, 16.106], [6.45, 4.377, 22.131], [8.196, 3.252, 21.837], [1.197, 7.042, 23.228], [2.666, 1.702, 19.339], [6.639, 3.371, 16.732], [8.197, 5.78, 21.648], [1.348, 5.891, 19.427], [0.056, 6.162, 15.719], [3.159, 7.066, 19.674], [1.195, 0.533, 21.648], [0.952, 3.59, 15.104], [6.456, 9.628, 22.126], [7.252, 1.46, 16.468], [6.511, 3.733, 18.528], [5.059, 2.531, 19.045], [8.118, 7.498, 16.853], [3.401, 3.253, 18.867], [9.244, 7.416, 15.336], [9.357, 2.29, 16.395], [10.168, 1.621, 19.093], [5.273, 1.395, 16.607], [3.236, 5.843, 11.173], [6.473, 2.764, 13.414], [6.043, 8.237, 13.763], [9.876, 9.809, 20.032], [2.61, 9.141, 15.866], [0.76, 4.5, 17.918], [0.52, 2.547, 10.704], [7.919, 3.379, 12.73], [6.93, 7.356, 19.297], [5.039, 7.785, 17.874], [6.796, 8.366, 17.754], [10.461, 2.083, 14.83], [5.819, 6.674, 14.511]]}, "structure_after_r2SCAN": {"cell_angstrom": [10.5, 10.5, 29.0], "elements": "O O Si O O O O Si O O O Si O O O Si O Si Si O O O O O O O Si O Si Si O O O Si O O Si O Si O Si O O O O Si O O Si O Si O O O O Si O O Si O O Si Si O O Si Si O Si Si O O O O Hf O O O O O O O O O Hf Hf O Hf Hf O O Hf O Hf O O O Hf O Hf Hf O O O O O O Hf Hf O O O Hf Hf O O Hf O Hf O O Hf O O O Hf O O O O Hf Hf O Hf O O O Hf O O O O Hf Hf Al O O Al Te O O O Al Al Al O O O O O O O Al Te O", "tags": "100010011000011001001011001001101010111110011001111100111000010011110011221211122212221211122112112121212221221112121211222212211112221121112121111111111111111111111", "positions_angstrom": [[6.39, 9.106, 9.99], [10.329, 9.98, 5.561], [3.38, 1.358, 6.264], [6.757, 5.049, 8.458], [0.661, 9.216, 10.081], [6.169, 8.656, 5.761], [4.841, 9.188, 7.943], [3.636, 9.346, 12.099], [4.04, 5.717, 12.728], [3.032, 5.545, 5.336], [8.821, 7.913, 5.637], [7.364, 7.682, 6.304], [7.902, 3.769, 6.489], [8.319, 7.49, 10.4], [3.097, 1.883, 10.33], [0.332, 0.782, 6.379], [10.494, 8.426, 7.669], [4.248, 2.076, 9.213], [10.331, 9.633, 8.758], [9.469, 2.91, 8.485], [9.138, 4.414, 10.575], [4.723, 3.605, 9.085], [4.556, 6.002, 9.955], [5.398, 0.944, 9.438], [10.488, 4.592, 6.781], [1.016, 7.548, 5.37], [10.211, 3.588, 9.752], [3.54, 8.05, 5.998], [9.413, 3.357, 6.924], [4.853, 5.522, 14.038], [2.496, 4.295, 11.189], [0.295, 0.471, 7.983], [5.684, 4.063, 14.244], [10.304, 8.426, 6.039], [4.741, 8.356, 12.637], [1.853, 0.997, 5.944], [1.084, 8.232, 11.313], [8.365, 5.945, 12.481], [3.774, 1.728, 13.16], [3.038, 4.375, 19.869], [2.076, 2.8, 11.171], [9.912, 2.078, 6.057], [6.963, 6.157, 6.001], [6.517, 4.605, 10.978], [0.793, 4.667, 9.222], [3.625, 4.202, 6.102], [1.872, 6.428, 7.501], [2.044, 9.11, 12.321], [7.728, 8.537, 9.32], [3.89, 9.642, 10.525], [5.624, 4.865, 9.625], [10.211, 7.876, 12.178], [3.558, 1.579, 7.871], [3.666, 2.724, 5.412], [5.098, 2.227, 12.437], [5.083, 9.84, 9.423], [3.828, 0.082, 13.249], [4.324, 0.111, 5.797], [2.386, 6.914, 6.018], [5.187, 4.408, 6.469], [7.48, 7.823, 7.904], [8.628, 7.479, 11.986], [4.714, 9.126, 6.342], [2.556, 3.998, 7.325], [7.692, 8.377, 12.956], [7.988, 4.586, 11.659], [1.268, 9.614, 16.119], [2.275, 2.159, 12.699], [6.7, 4.818, 6.846], [1.29, 4.928, 7.737], [1.98, 6.984, 10.929], [8.766, 9.77, 9.148], [6.607, 5.641, 23.489], [1.357, 8.395, 21.729], [1.919, 4.986, 16.169], [1.349, 5.668, 21.537], [2.2, 6.57, 17.413], [7.676, 9.966, 17.58], [1.234, 0.691, 15.627], [4.861, 8.397, 21.717], [4.86, 0.422, 21.532], [6.608, 0.391, 23.485], [10.346, 6.87, 19.304], [3.105, 5.643, 23.483], [10.11, 9.515, 22.026], [8.355, 1.678, 23.122], [3.113, 9.599, 19.84], [8.356, 6.927, 23.119], [1.29, 0.247, 19.441], [5.228, 4.771, 17.898], [8.321, 4.647, 18.031], [4.857, 1.68, 23.116], [4.856, 3.146, 21.726], [4.711, 0.495, 19.337], [7.885, 2.115, 18.612], [10.107, 8.08, 23.554], [5.871, 9.381, 15.073], [8.402, 0.297, 19.369], [6.605, 8.082, 23.541], [5.203, 6.116, 19.329], [4.857, 6.932, 23.11], [10.414, 8.895, 15.606], [6.605, 2.832, 23.55], [6.524, 10.091, 19.875], [1.353, 3.143, 21.726], [10.104, 5.638, 23.489], [8.363, 8.392, 21.729], [3.246, 8.286, 18.02], [10.102, 4.262, 22.019], [10.104, 2.83, 23.547], [6.67, 4.623, 19.951], [10.068, 4.326, 19.939], [8.625, 5.969, 19.492], [3.104, 4.263, 22.019], [1.384, 9.557, 17.758], [3.11, 8.082, 23.54], [4.332, 10.423, 15.5], [10.11, 0.39, 23.498], [9.768, 3.273, 18.202], [3.763, 5.15, 15.279], [3.104, 2.831, 23.546], [3.11, 9.515, 22.015], [8.362, 0.416, 21.541], [4.858, 5.667, 21.534], [7.162, 1.513, 14.442], [1.355, 1.679, 23.118], [3.111, 0.391, 23.483], [3.875, 1.959, 14.782], [4.24, 10.04, 17.611], [3.123, 3.449, 17.091], [4.87, 3.387, 16.036], [6.607, 4.264, 22.02], [8.353, 3.139, 21.726], [1.354, 6.929, 23.118], [2.822, 1.587, 19.249], [6.804, 3.246, 16.632], [8.354, 5.666, 21.537], [1.489, 5.772, 19.312], [0.145, 6.061, 15.686], [3.295, 6.954, 19.572], [1.352, 0.42, 21.537], [1.027, 3.467, 15.054], [6.614, 9.515, 22.015], [7.346, 1.328, 16.321], [6.671, 3.613, 18.422], [5.204, 2.43, 18.951], [8.286, 7.382, 16.844], [3.544, 3.13, 18.771], [9.343, 7.298, 15.283], [9.462, 2.13, 16.262], [10.325, 1.496, 18.947], [5.378, 1.317, 16.546], [3.272, 5.834, 11.151], [6.534, 2.725, 13.313], [6.097, 8.219, 13.699], [10.034, 9.708, 19.934], [2.734, 9.023, 15.745], [0.898, 4.38, 17.826], [0.526, 2.554, 10.715], [7.994, 3.36, 12.689], [7.063, 7.236, 19.235], [5.183, 7.671, 17.799], [6.94, 8.25, 17.696], [10.582, 1.954, 14.714], [5.884, 6.664, 14.475]]}, "run_times": ["melt and quench of 2 cells with the learned potential PET-MAD, 64 runs (165 atoms): 1,908 to 4,987 s each on 4 vCPUs (AMD EPYC, Intel Xeon).", "r²SCAN relaxation, 128 runs (165 atoms): 108 to 736 s each on 16 vCPUs (AMD EPYC, Intel Xeon).", "HSE06 single point, 4 runs (165 atoms): 373 to 729 s each on 16 vCPUs (AMD EPYC, Intel Xeon)."]}